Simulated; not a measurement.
{"formula": "PbH3SBr3", "space_group": "Cm", "property": "effective masses", "method": {"name": "r²SCAN+rVV10 without spin–orbit coupling or phonons, as the bare bands' conductivity masses, averaged over each edge's carriers at 300 K", "program": "The DFT code and BoltzTraP2 26.3.1", "known_error": "Without spin–orbit coupling, masses in compounds of Tl, Pb, Bi, Po or At can be far off, and in our tests on two lead chalcogenides were about four times the measured ones or more."}, "notes": ["The layers lie in the bc plane.", "A carrier's mass is the harmonic mean over directions.", "The distance to the next band is the least at one k-point, among the states within 0.1 eV of the edge.", "Spin–orbit coupling on its heavy atoms can change the masses markedly.", "Coordinates of k are in the reciprocal axes of the conventional cell.", "The remaining notes are on the crystal's structure and ground state.", "Without spin–orbit coupling, the gap in r²SCAN+rVV10 of a halide of Tl or Pb is typically about 10% too narrow.", "With spin–orbit coupling a gap in r²SCAN+rVV10 is usually too narrow, so it needn't be nearer the real one than the gap without."], "structure": {"cell": {"a": 14.215, "b": 4.518, "c": 11.42, "beta": 90.95}, "sites": [["Pb", "2a", 0, 0, 0], ["Pb", "2a", 0.0073, 0, 0.4964], ["H", "2a", 0.2737, 0, 0.8849], ["H", "2a", 0.6925, 0, 0.3588], ["H", "4b", 0.2983, 0.2839, 0.2892], ["H", "4b", 0.3023, 0.2161, 0.7393], ["S", "2a", 0.2385, 0, 0.7701], ["S", "2a", 0.7374, 0, 0.2511], ["Br", "2a", 0.0654, 0, 0.25], ["Br", "2a", 0.3579, 0, 0.0504], ["Br", "2a", 0.3664, 0, 0.45], ["Br", "2a", 0.6311, 0, 0.9432], ["Br", "2a", 0.6458, 0, 0.5426], ["Br", "2a", 0.9349, 0, 0.7447]], "relaxed_in": "r²SCAN+rVV10", "starting_structure": "a calculated one from the Alexandria database"}, "values": {"electron_mass_mₑ": 0.77, "electron_masses_by_direction_mₑ": {"along b": 0.34, "at 19° from [10−1]": 1.9, "at 6° from [101]": 2.7}, "electron_mass_within_layers_mₑ": 0.58, "electron_density_of_states_mass_mₑ": 1.2, "effective_density_of_conduction_states_at_300_K_per_cm3": 3.4e+19, "conduction_bottom_at": "zone-boundary point k = (1, 0, 0)", "distance_to_the_next_conduction_band_eV": 0.09, "hole_mass_mₑ": 0.89, "hole_masses_by_direction_mₑ": {"along c": 0.55, "along a": 1.3, "along b": 1.3}, "hole_mass_within_layers_mₑ": 0.77, "hole_density_of_states_mass_mₑ": 1.4, "effective_density_of_valence_states_at_300_K_per_cm3": 4.3e+19, "valence_top_at": "near k = (0, 0.32, 0)", "distance_to_the_next_valence_band_eV": 0.26}, "ground_state": {"method": "r²SCAN+rVV10", "program": "dft", "energy_above_hull_meV_per_atom": 20, "magnetic_order": "none"}, "run_times": {"this_property": ["r²SCAN+rVV10 single point with band energies, 6 runs (16 atoms, 24 k-points): from 14 s (bands at 50 k-points) to 53 s (bands at 320 k-points) on 16 vCPUs (Intel Xeon), summing to 3.4 min.", "r²SCAN+rVV10 single point with band energies (16 atoms, 24 k-points, bands at 1 k-point): 18 s on 4 vCPUs (Intel Xeon).", "BoltzTraP2, band interpolation and Boltzmann transport (16 atoms, 5 bands, 612 irreducible k-points): 18 s on 4 vCPUs (AMD EPYC).", "Together these used 56 vCPU-minutes."]}}